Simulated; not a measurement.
{"material": "amorphous Al₀.₉Si₀.₁O₀.₉₄N₀.₄ on 4H-SiC", "family": "amorphous insulators on GaN and silicon carbide", "design": {"channel": "4H-SiC", "host": "Al", "guest": "Si", "share": 0.1, "nitrogen": 0.3}, "what": "one cell of amorphous Al₀.₉Si₀.₁O₀.₉₄N₀.₄", "formula": "Al50N22O52Si5", "method": "Quenched from the melt with the learned potential PET-MAD, which also gave the vibrations, and relaxed with its cell in r²SCAN (our DFT code). The gap with vibrations is from one snapshot, so its difference from the gap at rest is noisy. A gap is at Γ. It passes over one filled level for every 20 anions, and up to as many empty ones that are spread over fewer than ten atoms. Our DFT code is version 0.2.0, and VASP is version 6.6.1, in our patched build r10. PET-MAD gives forces in two ways, as the gradient of its energy and by a quicker direct prediction, which needn't agree with it. This cell was quenched with the gradient, and the glasses in the method's own check against measurements with the direct forces. The optical permittivity is from r²SCAN in VASP.", "check_against_measurements": {"summary": "Barriers for holes were compared with 18 photoemission values from three groups, mostly of simple oxides on GaN. A change of insulator within one group's values was 0.63 eV off, against 1.03 eV for predicting no change, but among the metal oxides alone it was hardly better than predicting no change. Barriers for electrons failed the same check (1.6 eV off, no better than no change), and oxynitrides, the interface's own dipole and the other properties are unchecked.", "properties": {"barrier for holes": {"bar": "missed, with an error in a change of 0.63 eV, where 0.5 was allowed and predicting no change gives 1.03", "least_change_taken_as_resolved": "0.65 eV"}}, "failed": {"barrier for electrons": "an error in a change of 1.63 eV, against a bar of 0.50 and 1.60 for predicting no change"}}, "known_limit": "Against 12 measured cases on GaN and SiC, ten of this method's conduction edges were within about 0.8 eV, as often high as low. MgO's was about 3 eV too low, and that of an oxide of Al and Ti 1.5 eV too high. So a change in the barrier for electrons between insulators was no better than predicting none.", "caveats": ["By our own rule, a cell is partly crystallised if its cations' strongest Bragg peak is over half a perfect crystal's. Glassy ones have 0.15 to 0.4 of it, and some lie between.", "The hybrid's gaps of these glasses can miss those of real films by about 2 eV either way. Silica's is 9.9 eV against a measured 8.9 (Afanas'ev and Stesmans, 2000), and MgO's barriers on GaN are 2.3 eV for holes and 0.1 for electrons, against a measured 1.2 and 2.8 (Supardan and colleagues, 2019)."], "quench_ps": 14.4, "partly_crystallised": false, "density_g_cm3": 2.914, "optical_permittivity_zz": 3.119, "gap_ev": {"r2scan": 3.179, "hse06": 4.06, "dielectric_dependent_pbe0": 5.416, "dielectric_dependent_pbe0_with_vibrations": 5.433}, "cations": {"Al": {"anions_around": 4.18, "median_bond_angstrom": 1.821}, "Si": {"anions_around": 4.0, "median_bond_angstrom": 1.696}}, "largest_force_left_ev_angstrom": 0.042, "structure_from_learned_potential": {"lattice_angstrom": [[11.446, 0.0, 0.0], [0.0, 11.446, 0.0], [0.0, 0.0, 11.446]], "sites_fractional": [["O", 0.9848, 0.4169, 0.57], ["O", 0.1346, 0.6174, 0.6598], ["O", 0.375, 0.8836, 0.4979], ["O", 0.5975, 0.7655, 0.441], ["Al", 0.0275, 0.4077, 0.4186], ["O", 0.3127, 0.1646, 0.4888], ["O", 0.2194, 0.2794, 0.1797], ["Si", 0.088, 0.0053, 0.2681], ["O", 0.4792, 0.3202, 0.4214], ["Al", 0.5126, 0.7105, 0.7156], ["Si", 0.2611, 0.2034, 0.8758], ["Al", 0.3762, 0.6422, 0.3285], ["Al", 0.7278, 0.3408, 0.9253], ["Al", 0.2565, 0.6159, 0.5667], ["Al", 0.1317, 0.4252, 0.9029], ["Al", 0.3167, 0.3971, 0.6922], ["N", 0.2214, 0.8268, 0.7784], ["O", 0.8737, 0.9941, 0.9343], ["Al", 0.7927, 0.4501, 0.3054], ["Al", 0.642, 0.0473, 0.2538], ["O", 0.88, 0.3577, 0.3948], ["O", 0.9635, 0.3022, 0.147], ["O", 0.6503, 0.3721, 0.7954], ["N", 0.0676, 0.071, 0.1212], ["Al", 0.7425, 0.03, 0.4652], ["Al", 0.1665, 0.1894, 0.4605], ["O", 0.338, 0.0238, 0.1084], ["Si", 0.8562, 0.8564, 0.3375], ["O", 0.0999, 0.6764, 0.1903], ["O", 0.8348, 0.7853, 0.7718], ["N", 0.3013, 0.247, 0.7448], ["Al", 0.7941, 0.7284, 0.6316], ["O", 0.4753, 0.4025, 0.6509], ["O", 0.7402, 0.1888, 0.9293], ["Al", 0.5686, 0.3173, 0.1701], ["Al", 0.9884, 0.5393, 0.6871], ["O", 0.8784, 0.0348, 0.535], ["N", 0.0687, 0.4886, 0.0392], ["N", 0.7597, 0.5458, 0.4365], ["O", 0.0496, 0.4164, 0.7764], ["Al", 0.2028, 0.5502, 0.1026], ["Al", 0.6211, 0.6244, 0.4779], ["O", 0.5064, 0.9685, 0.2956], ["O", 0.1573, 0.3308, 0.3867], ["N", 0.932, 0.7458, 0.0339], ["O", 0.9147, 0.6406, 0.5958], ["Al", 0.8955, 0.6469, 0.4379], ["O", 0.5223, 0.1523, 0.6715], ["Al", 0.7097, 0.526, 0.0645], ["N", 0.216, 0.6637, 0.9585], ["N", 0.2591, 0.5284, 0.2588], ["O", 0.4817, 0.565, 0.4243], ["Al", 0.772, 0.8939, 0.859], ["O", 0.4101, 0.8449, 0.9804], ["Al", 0.6712, 0.0973, 0.0302], ["O", 0.2111, 0.0636, 0.8879], ["O", 0.8501, 0.7216, 0.2872], ["Al", 0.6059, 0.6844, 0.9619], ["O", 0.6781, 0.1419, 0.3786], ["N", 0.9581, 0.9261, 0.2553], ["Al", 0.0192, 0.3078, 0.6792], ["Al", 0.2773, 0.8114, 0.9283], ["Si", 0.1493, 0.6145, 0.3248], ["O", 0.4817, 0.6378, 0.8603], ["N", 0.8682, 0.8119, 0.4852], ["O", 0.3264, 0.4768, 0.0318], ["Al", 0.4521, 0.1068, 0.053], ["Al", 0.5227, 0.8991, 0.8981], ["O", 0.0809, 0.1066, 0.3642], ["N", 0.5737, 0.1568, 0.1442], ["Al", 0.3487, 0.5706, 0.912], ["Al", 0.9717, 0.1055, 0.6314], ["O", 0.018, 0.9739, 0.7013], ["O", 0.8677, 0.388, 0.9568], ["N", 0.0211, 0.5622, 0.372], ["Al", 0.8713, 0.6796, 0.8977], ["Al", 0.5853, 0.299, 0.6731], ["O", 0.761, 0.0265, 0.1315], ["Al", 0.2821, 0.366, 0.2935], ["Al", 0.7037, 0.5232, 0.7614], ["Al", 0.0911, 0.2326, 0.1077], ["N", 0.2396, 0.6899, 0.419], ["O", 0.616, 0.9791, 0.5355], ["O", 0.2695, 0.4801, 0.8165], ["N", 0.4993, 0.8788, 0.7358], ["Al", 0.3502, 0.8621, 0.6588], ["O", 0.6652, 0.3627, 0.2833], ["O", 0.1646, 0.8733, 0.0173], ["Al", 0.3172, 0.3267, 0.0681], ["Al", 0.9816, 0.8994, 0.5577], ["O", 0.2975, 0.0115, 0.6759], ["Al", 0.3548, 0.1469, 0.631], ["Al", 0.6243, 0.2824, 0.412], ["O", 0.7275, 0.0144, 0.7612], ["N", 0.8451, 0.5117, 0.1592], ["O", 0.3784, 0.2158, 0.9732], ["Al", 0.5194, 0.891, 0.4349], ["N", 0.2155, 0.9285, 0.2838], ["Al", 0.8156, 0.4229, 0.5388], ["N", 0.0877, 0.1972, 0.5969], ["O", 0.3745, 0.6979, 0.6422], ["N", 0.7349, 0.5858, 0.9087], ["O", 0.5965, 0.6186, 0.0976], ["O", 0.8271, 0.4674, 0.6915], ["O", 0.547, 0.0447, 0.9472], ["N", 0.2841, 0.4624, 0.5502], ["O", 0.4184, 0.3449, 0.1904], ["Al", 0.9118, 0.9819, 0.1028], ["Al", 0.4309, 0.4371, 0.5024], ["Al", 0.3658, 0.9138, 0.2266], ["O", 0.3993, 0.7665, 0.2485], ["Al", 0.1684, 0.975, 0.7511], ["N", 0.6569, 0.8299, 0.9374], ["N", 0.6484, 0.6424, 0.6525], ["O", 0.9067, 0.1986, 0.7394], ["O", 0.9966, 0.6322, 0.8222], ["O", 0.6435, 0.383, 0.0483], ["N", 0.1692, 0.2806, 0.962], ["O", 0.1236, 0.8851, 0.5213], ["O", 0.6891, 0.3178, 0.5525], ["Al", 0.0904, 0.7439, 0.0456], ["Al", 0.8304, 0.1096, 0.836], ["O", 0.7383, 0.9397, 0.3374], ["Si", 0.9407, 0.4212, 0.0743], ["Al", 0.1949, 0.0169, 0.0434], ["Al", 0.2346, 0.8546, 0.4242], ["Al", 0.5871, 0.0071, 0.6835], ["Al", 0.1395, 0.6877, 0.7941], ["Al", 0.9238, 0.6563, 0.1696]]}, "structure_after_r2scan": {"lattice_angstrom": [[10.971, -0.192, -0.186], [-0.192, 11.9, 0.167], [-0.186, 0.167, 11.487]], "sites_fractional": [["O", 0.9839, 0.4256, 0.5727], ["O", 0.1358, 0.6187, 0.6673], ["O", 0.3767, 0.8859, 0.501], ["O", 0.5917, 0.7644, 0.4349], ["Al", 0.0358, 0.4097, 0.4265], ["O", 0.3172, 0.1714, 0.4982], ["O", 0.2229, 0.2799, 0.183], ["Si", 0.0931, 0.0041, 0.2715], ["O", 0.4468, 0.3393, 0.4002], ["Al", 0.5144, 0.7183, 0.717], ["Si", 0.2529, 0.2029, 0.8787], ["Al", 0.3816, 0.6479, 0.329], ["Al", 0.7302, 0.3342, 0.9207], ["Al", 0.2547, 0.6184, 0.5696], ["Al", 0.1289, 0.4197, 0.9068], ["Al", 0.3101, 0.3946, 0.6964], ["N", 0.2183, 0.8286, 0.7838], ["O", 0.8834, 0.996, 0.9413], ["Al", 0.789, 0.4529, 0.3061], ["Al", 0.6392, 0.0505, 0.2515], ["O", 0.8779, 0.3633, 0.3978], ["O", 0.9577, 0.2979, 0.1442], ["O", 0.6471, 0.3689, 0.7929], ["N", 0.0691, 0.0705, 0.1238], ["Al", 0.7389, 0.0379, 0.4618], ["Al", 0.1687, 0.1988, 0.454], ["O", 0.338, 0.0178, 0.1053], ["Si", 0.8519, 0.8567, 0.3414], ["O", 0.0987, 0.6715, 0.1917], ["O", 0.8448, 0.7902, 0.7707], ["N", 0.2909, 0.2452, 0.7466], ["Al", 0.801, 0.7328, 0.6313], ["O", 0.4693, 0.388, 0.6427], ["O", 0.7512, 0.1885, 0.9282], ["Al", 0.5763, 0.311, 0.1583], ["Al", 0.9854, 0.5367, 0.689], ["O", 0.8818, 0.0351, 0.53], ["N", 0.0766, 0.4809, 0.0425], ["N", 0.7548, 0.5465, 0.4329], ["O", 0.0443, 0.4125, 0.7777], ["Al", 0.2128, 0.5465, 0.1055], ["Al", 0.621, 0.6291, 0.4794], ["O", 0.5049, 0.9661, 0.2944], ["O", 0.1655, 0.3368, 0.3823], ["N", 0.9292, 0.7334, 0.0318], ["O", 0.9145, 0.6409, 0.5969], ["Al", 0.8972, 0.6467, 0.4394], ["O", 0.5268, 0.1494, 0.6752], ["Al", 0.7108, 0.5183, 0.052], ["N", 0.2203, 0.6634, 0.9611], ["N", 0.2675, 0.5299, 0.2624], ["O", 0.4784, 0.5659, 0.4304], ["Al", 0.7861, 0.8921, 0.8609], ["O", 0.4186, 0.8461, 0.9886], ["Al", 0.6757, 0.1009, 0.0289], ["O", 0.203, 0.0645, 0.8911], ["O", 0.8497, 0.7258, 0.2901], ["Al", 0.6107, 0.6846, 0.9621], ["O", 0.6621, 0.1449, 0.3787], ["N", 0.9558, 0.9273, 0.2581], ["Al", 0.0184, 0.3119, 0.6747], ["Al", 0.2813, 0.8089, 0.9337], ["Si", 0.1523, 0.6104, 0.3234], ["O", 0.4792, 0.6449, 0.8598], ["N", 0.8679, 0.8123, 0.4878], ["O", 0.3294, 0.4745, 0.0323], ["Al", 0.4505, 0.104, 0.0471], ["Al", 0.5313, 0.8984, 0.9019], ["O", 0.0918, 0.1034, 0.3622], ["N", 0.5772, 0.1574, 0.1386], ["Al", 0.3485, 0.5691, 0.9131], ["Al", 0.9744, 0.1119, 0.627], ["O", 0.024, 0.984, 0.6958], ["O", 0.8667, 0.398, 0.9579], ["N", 0.0206, 0.5604, 0.3756], ["Al", 0.8699, 0.6767, 0.8949], ["Al", 0.5854, 0.2946, 0.6714], ["O", 0.7607, 0.0295, 0.1343], ["Al", 0.3051, 0.3647, 0.2923], ["Al", 0.6979, 0.5238, 0.7567], ["Al", 0.0891, 0.2293, 0.1123], ["N", 0.2427, 0.6896, 0.4177], ["O", 0.617, 0.9777, 0.5381], ["O", 0.2727, 0.4721, 0.8216], ["N", 0.5025, 0.8791, 0.7392], ["Al", 0.3454, 0.865, 0.6593], ["O", 0.6602, 0.3583, 0.2819], ["O", 0.1643, 0.8676, 0.019], ["Al", 0.316, 0.3253, 0.0649], ["Al", 0.9841, 0.9078, 0.5571], ["O", 0.3007, 0.0119, 0.6826], ["Al", 0.3525, 0.1481, 0.6412], ["Al", 0.6005, 0.2824, 0.4044], ["O", 0.7346, 0.012, 0.765], ["N", 0.8466, 0.5084, 0.16], ["O", 0.3774, 0.2151, 0.9737], ["Al", 0.5222, 0.8902, 0.4357], ["N", 0.2171, 0.9239, 0.285], ["Al", 0.8107, 0.425, 0.5339], ["N", 0.0752, 0.2162, 0.5776], ["O", 0.3695, 0.7076, 0.644], ["N", 0.7295, 0.586, 0.9006], ["O", 0.6022, 0.6092, 0.0925], ["O", 0.8177, 0.467, 0.685], ["O", 0.5487, 0.0418, 0.9471], ["N", 0.2721, 0.4696, 0.5604], ["O", 0.4281, 0.3441, 0.1787], ["Al", 0.9127, 0.9903, 0.1098], ["Al", 0.4166, 0.4418, 0.5026], ["Al", 0.3663, 0.9079, 0.2212], ["O", 0.3971, 0.7656, 0.2402], ["Al", 0.172, 0.9731, 0.7617], ["N", 0.6676, 0.826, 0.939], ["N", 0.6473, 0.6474, 0.6506], ["O", 0.9131, 0.1944, 0.7397], ["O", 0.9926, 0.6237, 0.823], ["O", 0.6439, 0.378, 0.0372], ["N", 0.163, 0.2766, 0.9635], ["O", 0.1286, 0.8768, 0.5268], ["O", 0.6751, 0.3184, 0.5428], ["Al", 0.0923, 0.7369, 0.0478], ["Al", 0.8381, 0.1075, 0.8396], ["O", 0.7367, 0.9467, 0.3414], ["Si", 0.9427, 0.4206, 0.0801], ["Al", 0.1885, 0.0091, 0.0429], ["Al", 0.2343, 0.8481, 0.4243], ["Al", 0.5885, 0.0063, 0.6839], ["Al", 0.1372, 0.6893, 0.7961], ["Al", 0.9162, 0.6568, 0.1725]]}, "run_times": ["r²SCAN and HSE06 on the channel's crystal in our DFT code (8 atoms): 8 s on 16 vCPUs (Intel Xeon).", "melt and quench of the insulator on the channel with PET-MAD, 10 runs (298 atoms): 818 to 1,655 s each on 16 vCPUs (AMD EPYC, Intel Xeon).", "r²SCAN relaxation of the stack in our DFT code, 10 runs (394 atoms): 141 to 521 s each on 16 vCPUs (AMD EPYC, Intel Xeon).", "melt, quench and vibrations of the glass with PET-MAD, on its energy's gradient, 6 runs (129 atoms): 3,103 to 5,280 s each on 4 vCPUs (AMD EPYC, Intel Xeon).", "r²SCAN relaxation of the glass in our DFT code, 6 runs (129 atoms): 105 to 243 s each on 16 vCPUs (AMD EPYC).", "levels of the glass in our DFT code, once with HSE06 and twice with dielectric-dependent PBE0, 6 runs (129 atoms): 120 to 178 s each on 16 vCPUs (AMD EPYC)."]}